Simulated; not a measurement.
{"formula": "La2Y3Ni2", "space_group": "C2/m", "property": "electric field gradients and quadrupole couplings", "method": {"name": "r²SCAN", "program": "our DFT code", "known_error": "These runs use our DFT code's usual PAW data, as the ground state did."}, "notes": ["The gradients are for atoms at rest. Vzz is the tensor's principal value of largest size. A coupling is the size of eQVzz/h, for the isotope's tabulated quadrupole moment Q (Stone, IAEA, INDC(NDS)-0833, 2021). A site's number counts its element's sites in the structure's order.", "The gradients are those of the magnetic state, whose order, uneven filling of the orbitals or slight distortion can give a site a gradient or an asymmetry that the structure's symmetry forbids. Where it makes a site's atoms differ, the largest is given. An NQR line leaves out the hyperfine field of that order, which would split it."], "caution": "Some of these results are doubtful; see the notes after them.", "structure": {"cell": {"a": 12.526, "b": 3.647, "c": 9.244, "beta": 115.44}, "sites": [["La", "4i", 0.328, 0, 0.1944], ["Y", "2a", 0, 0, 0], ["Y", "4i", 0.1174, 0, 0.4235], ["Ni", "4i", 0.3298, 0, 0.7605]], "relaxed_in": "r²SCAN", "starting_structure": "a calculated one from the Alexandria database"}, "values": {"sites": {"La": {"Vzz_1e21_V_per_m2": -10.0, "asymmetry": 0.54, "Vzz_axis": "at 42° to its shortest bond (to Ni)", "isotope": "139La", "quadrupole_coupling_size_MHz": 49.9, "highest_NQR_line_MHz": 10.4}, "Y1": {"Vzz_1e21_V_per_m2": 5.99, "asymmetry": 0.92}, "Y2": {"Vzz_1e21_V_per_m2": -2.62, "asymmetry": 0.66}, "Ni": {"Vzz_1e21_V_per_m2": -5.12, "asymmetry": 0.86, "isotope": "61Ni", "quadrupole_coupling_size_MHz": 20.1, "highest_NQR_line_MHz": 11.2}}}, "ground_state": {"method": "r²SCAN", "program": "our DFT code", "energy_above_hull_meV_per_atom": null, "magnetic_order": "ferromagnetic"}, "notes_on_the_results": {"notes": ["The gradient at Ni is less sure than the known error says. In our repeats of gradients over 0.3 × 10²¹ V/m² that passed our other checks, our DFT code's and VASP's sizes differed by over a quarter at 17 of 48 sites of Ni, against 4% of the sites of most other elements.", "At Y1, Y2 and Ni, a coarser mesh of k-points may change the gradient by up to a quarter, or by 0.04 × 10²¹ V/m² where it is small.", "Where the asymmetry is near 1, Vzz's sign and axis say little.", "The remaining notes are on the crystal's structure and ground state.", "DFT often gives a metal weak moments that the real one lacks, so this one's may not be real.", "We don't give the energy above the hull, which is in doubt."]}, "run_times": {"this_property": ["Our DFT code, r²SCAN single point with electric field gradients (7 atoms, 2,100 k-points, spin-polarised): 7.1 min on 16 vCPUs (Intel Xeon).", "Our DFT code, r²SCAN single point with electric field gradients on a coarser k-mesh as a check (7 atoms, 1,080 k-points, spin-polarised): 4.7 min on 16 vCPUs (Intel Xeon).", "Together these used 3.1 vCPU-hours."]}}